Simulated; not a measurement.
{"title": "On bare α-Al₂O₃(0001), one Al atom takes 3 acac", "sort": "removal by an acid", "process": "A model of a step in thermal atomic layer etching. Materials and reagents are varied systematically, so this pair needn't be a known or workable etch.", "surface": "bare α-Al₂O₃(0001). The reacting atom is one of the top Al atoms, chosen for its low coordination. It starts with 3 O as neighbours.", "notation": "Each energy is that of its equation's right side less the left, so it's negative where energy is released. What isn't in square brackets is a gas. acac is acetylacetonate.", "series": [{"series": "On oxides, a metal atom takes 3 acac", "what_changes": "the surface", "here": "bare α-Al₂O₃(0001)"}, {"series": "On bare α-Al₂O₃(0001), one Al atom takes 3 of an anionic ligand", "what_changes": "the ligand", "here": "acac"}, {"series": "On bare α-Al₂O₃(0001), one Al atom takes one acac after another", "what_changes": "their number", "here": 3}, {"series": "On oxides, a metal atom takes as many acac as its valence", "what_changes": "the surface", "here": "bare α-Al₂O₃(0001)"}], "method": {"slab": "The slab was cut from the bulk crystal, with 4 Al–O₃–Al layers, of which the lowest is held. Its back is bare and relaxed. For this record DFT relaxed all but the 35 held atoms of the slab's 140 (Al₅₆O₈₄), in a periodic cell of 12.58 by 12.58 Å at 120° (1.37 nm²) that is 27.5 Å high.", "dft": "Plane-wave PAW DFT in our DFT code, with a cutoff of 570 eV (around which the plane waves fade out), the Γ point alone, Gaussian smearing of 0.02 eV and a dipole correction. Each gas is one molecule in a box, at the same cutoff. Structures were converged on r²SCAN+rVV10's own forces, to 0.03 eV/Å unless a doubt says otherwise, by our optimiser, in which a learned potential only chooses the next point. Each energy is then a single point with a search for lower electronic states, magnetic ones included. The values in HSE06-D3(BJ), rev-vdW-DF2, RPBE and ωB97M-V are such single points on r²SCAN+rVV10's structures, and not those methods' own minima or saddles. RPBE has no dispersion term, so can put a state that dispersion binds, as it does a large adsorbed molecule, far too high.", "search": "Each changed surface was searched with the potential PET-MAD-S 1.6, learned from r²SCAN without spin, with D3(BJ) added, in 480 to 672 relaxations from random starts, short hot dynamics, ligands placed anew, hops of anions and hops of protons. Only forms in which every ligand is whole and bonded to the reacting atom, and no other metal atom has moved by over 1.6 Å, were counted. Those counts include a deeper search, from new starts and with more moves of anions, for the surface with 2 acac on its Al atom and 2 H on its O atoms, the surface with 3 acac on its Al atom and 3 H on its O atoms and the surface without its Al atom and with 3 H in its place. The vacancy was also searched without the limit on moves, which gained 0.1 eV at most. More starts were then made from these states' forms and their relatives' (with other ligands, or more or fewer, on this slab or a like one), and most were first relaxed and ranked with a second learned potential. Such a start led DFT to the given form of [the surface with 2 acac on its Al atom and 2 H on its O atoms] and [the surface with 3 acac on its Al atom and 3 H on its O atoms]. This record's counts and times leave out that ranking, and the starts that weren't kept. Molecules' shapes and spins were searched with the learned potential OrbMol-v2. DFT relaxed the lowest one or few of each, and its own lowest is given. A lower form may exist.", "crystal": "The bulk crystal is Al₂O₃ in the space group R-3c, relaxed in r²SCAN+rVV10, with a 5×5×5 mesh of k-points."}, "known_errors": ["This sort missed our check against whether acetylacetone etches oxide powders continuously, a little or not at all, which tests only an order. Over 9 cases, the energy of an atom's whole removal from one flat face in r²SCAN+rVV10 put 7 of 20 like pairs (35%) in the measured order, where the mark was 75% and chance gives 50%. So these energies alone don't tell which oxides an acid etches. No other acid was tested. Split afterwards, 4 of 6 pairs of one valence were right, but only 3 of the other 14. The likely reason is that these energies lack the entropy of the gas that is used up, and so favour a metal that takes more ligands.", "A search with twice the effort and another seed led DFT to a form of one of the changed surfaces over 0.1 eV lower in 11 of 46 repeated cases (by up to 1.33 eV). Those repeats were made without any deeper search. On halides, slabs with 1.5 to 2.1 times the atoms changed 12 cases' energies by 0.076 eV on average (2.1% of their mean size), and by at most 0.22. VASP, on the same structures and where it found the same total moments, changed 26 cases' energies by 0.035 eV on average (1.3% of their mean size), and by at most 0.18. A finer k-mesh changed 24 cases' energies by 0.007 eV on average (0.2% of their mean size), and by at most 0.08.", "With two or more ligands on the atom, one search alone can miss a far lower form. ", "Molecules and crystals passed our check of the changes between like cases, against measured or tabulated enthalpies, which include the vibrations that these energies lack. r²SCAN+rVV10's mean errors, with their shares of the enthalpies' mean size, were 0.17 eV (5%) for 19 sublimations of halides, 0.10 eV (9%) for 13 gaseous dimers and adducts, 0.31 eV (33%) for 9 gas reactions that each exchange two to four F for Cl (half of it from InF₃ alone) and 0.33 eV (35%) for 4 reactions that form gaseous acetylacetonates. In the first two groups its values mostly lie above the enthalpies. On r²SCAN+rVV10's structures the four shares were 4, 8, 50 and 52% in HSE06-D3(BJ); 11, 10, 39 and 46% in rev-vdW-DF2; 43, 42, 41 and 53% in RPBE; 4, 5, 35 and 24% in ωB97M-V.", "Energies are electronic ones, extrapolated to no smearing, with no zero-point, thermal or entropy terms and no spin–orbit coupling. They hold for this slab and coverage, and the slab's size wasn't varied for this case.", "These are differences between minima. No barrier was calculated, nor any decomposition of the ligands, and each gas is the one written molecule, though some would condense or form larger ones."], "doubts": ["Some of these results are doubtful; see the notes after them."], "values": [{"quantity": "energy to take up the last ligand from its acid", "definition": "[the surface with 2 acac on its Al atom and 2 H on its O atoms] + Hacac → [the surface with 3 acac on its Al atom and 3 H on its O atoms]", "eV": {"r²SCAN+rVV10": -2.87, "HSE06-D3(BJ)": -2.81, "rev-vdW-DF2": -2.53, "RPBE": -0.89, "ωB97M-V": -2.94}, "agreement": "The 4 methods with dispersion agree on the sign, and span 0.41 eV, or 14% of r²SCAN+rVV10's value. RPBE, without dispersion, has the same sign as r²SCAN+rVV10."}, {"quantity": "energy for the atom to leave with its ligands", "definition": "[the surface with 3 acac on its Al atom and 3 H on its O atoms] → [the surface without its Al atom and with 3 H in its place] + Al(acac)₃", "eV": {"r²SCAN+rVV10": 5.62, "HSE06-D3(BJ)": 6.04, "rev-vdW-DF2": 5.06, "RPBE": 1.69, "ωB97M-V": 5.83}, "agreement": "The 4 methods with dispersion agree on the sign, and span 0.98 eV, or 17% of r²SCAN+rVV10's value. RPBE, without dispersion, has the same sign as r²SCAN+rVV10."}, {"quantity": "energy of the whole removal from this site", "definition": "[the starting surface] + 3 Hacac → [the surface without its Al atom and with 3 H in its place] + Al(acac)₃", "eV": {"r²SCAN+rVV10": -3.23, "HSE06-D3(BJ)": -2.82, "rev-vdW-DF2": -2.81, "RPBE": -2.06, "ωB97M-V": -3.21}, "agreement": "The 4 methods with dispersion agree on the sign, and span 0.42 eV, or 13% of r²SCAN+rVV10's value. RPBE, without dispersion, has the same sign as r²SCAN+rVV10."}, {"quantity": "energy of the whole removal from the bulk crystal", "definition": "[one Al atom's share of the bulk crystal] + 3 Hacac → Al(acac)₃ + 1.5 H₂O", "eV": {"r²SCAN+rVV10": -0.31, "HSE06-D3(BJ)": -0.06, "rev-vdW-DF2": -0.24, "RPBE": -0.36, "ωB97M-V": -0.37}, "agreement": "The 4 methods with dispersion agree on the sign, and span 0.31 eV, or 100% of r²SCAN+rVV10's value. RPBE, without dispersion, has the same sign as r²SCAN+rVV10."}], "notes": ["With 2 acac, the Al atom has moved 2.8 Å from its site.", "With 3 acac, the Al atom has moved 3.0 Å from its site."], "states": {"about": "All of these are r²SCAN+rVV10's, unless a key names another method. An atom's number is its place in the cell, and a bonded neighbour is any atom within about 1.3 times the sum of the covalent radii. A slab's gap and edges are those of the whole thin slab at its k-points, surface states and underside included, so they aren't the material's own. Where a molecule has no bound empty level, its LUMO is a state of its box. The dipole is the whole cell's, and is positive where its positive end is on top. Numbers differ from state to state. Positions are those of the reacting atom, its ligands and their bonded neighbours, or of the atoms around a vacancy, with the vacuum along +z.", "each": [{"state": "the starting surface", "formula": "Al₅₆O₈₄", "bonded_neighbours_Å": {"Al139": "O130 1.69, O126 1.69, O118 1.69"}, "bonds_that_tie_it_to_the_surface_Å": {"Al139": [1.69, 1.69, 1.69]}, "bader_charges_e": {"Al139": 2.55}, "gap_eV": {"r²SCAN+rVV10": 5.37, "HSE06-D3(BJ)": 6.18}, "band_edges_from_the_vacuum_eV": {"r²SCAN+rVV10": {"highest_filled": -6.65, "lowest_empty": -1.28}, "HSE06-D3(BJ)": {"highest_filled": -7.37, "lowest_empty": -1.19}}, "dipole_e_Å": 0.01, "positions_Å": "O118 10.56 3.56 12.62; O126 8.71 5.81 12.62; O130 7.69 3.08 12.62; Al139 8.98 4.15 12.76"}, {"state": "the surface with 2 acac on its Al atom and 2 H on its O atoms", "formula": "Al₅₆C₁₀H₁₆O₈₈", "other_starts_relaxed_by_dft_lie_higher_by_eV": [0.23, 0.25, 0.33, 0.44, 0.49], "bonded_neighbours_Å": {"Al139": "O126 1.78, O143 1.84, O163 1.85, O133 1.91, O119 2.00, O149 2.09", "H141": "O118 0.97", "H142": "O130 0.96"}, "bonds_that_tie_it_to_the_surface_Å": {"Al139": [1.78, 1.91, 2.0]}, "ligands'_bonds_to_metal_atoms_Å": ["acac: O143–Al139 1.84, O149–Al135 1.89, O149–Al139 2.09", "acac: O157–Al134 1.80, O163–Al139 1.85"], "rise_from_its_starting_place_Å": 1.11, "bader_charges_e": {"Al139": 2.61, "O143": -1.33, "O149": -1.42, "O157": -1.39, "O163": -1.35, "sum over the ligands": -1.77}, "gap_eV": {"r²SCAN+rVV10": 3.16, "HSE06-D3(BJ)": 4.02}, "dipole_e_Å": 0.29}, {"state": "the surface with 3 acac on its Al atom and 3 H on its O atoms", "formula": "Al₅₆C₁₅H₂₄O₉₀", "other_starts_relaxed_by_dft_lie_higher_by_eV": [0.99, 1.08, 1.16, 1.25], "bonded_neighbours_Å": {"Al139": "O178 1.84, O164 1.87, O144 1.88, O119 1.91, O126 1.92, O133 1.94", "H141": "O126 0.98", "H142": "O130 0.96", "H143": "O118 0.96"}, "bonds_that_tie_it_to_the_surface_Å": {"Al139": [1.91, 1.92, 1.94]}, "ligands'_bonds_to_metal_atoms_Å": ["acac: O144–Al135 2.14, O144–Al139 1.88, O150–Al135 1.87", "acac: O158–Al134 1.81, O164–Al139 1.87", "acac: O172–Al137 1.80, O178–Al139 1.84"], "rise_from_its_starting_place_Å": 1.18, "bader_charges_e": {"Al139": 2.62, "O144": -1.41, "O150": -1.33, "O158": -1.39, "O164": -1.35, "O172": -1.39, "O178": -1.36, "sum over the ligands": -2.66}, "gap_eV": {"r²SCAN+rVV10": 3.18, "HSE06-D3(BJ)": 4.14}, "band_edges_from_the_vacuum_eV": {"r²SCAN+rVV10": {"highest_filled": -5.59, "lowest_empty": -2.41}, "HSE06-D3(BJ)": {"highest_filled": -6.18, "lowest_empty": -2.04}}, "dipole_e_Å": 0.37, "positions_Å": "O118 10.48 3.62 12.55; O119 9.60 8.12 12.60; O126 8.76 5.80 12.66; O130 7.69 3.16 12.60; O133 11.26 6.26 12.77; Al134 13.46 2.62 13.21; Al135 12.66 7.33 13.35; Al137 4.48 5.73 13.21; Al139 9.81 6.77 13.95; H141 8.90 4.83 12.69; H142 7.27 3.11 13.47; H143 10.62 3.24 13.41; O144 11.14 7.81 14.78; C145 11.27 8.94 15.42; C146 10.06 9.74 15.73; C147 12.53 9.38 15.81; C148 13.69 8.62 15.58; C149 15.00 9.02 16.18; O150 13.70 7.55 14.89; H151 9.37 9.17 16.33; H152 10.34 10.66 16.24; H153 9.54 10.00 14.80; H154 12.60 10.31 16.34; H155 15.24 8.32 16.99; H156 15.77 8.90 15.43; H157 14.99 10.03 16.58; O158 13.29 2.79 15.00; C159 13.29 3.94 15.60; C160 14.59 4.41 16.13; C161 12.17 4.76 15.70; C162 10.84 4.42 15.40; C163 10.31 3.03 15.62; O164 9.98 5.29 15.07; H165 14.98 3.65 16.81; H166 15.30 4.48 15.30; H167 14.53 5.37 16.62; H168 12.35 5.80 15.94; H169 11.09 2.27 15.59; H170 9.87 3.02 16.62; H171 9.51 2.78 14.92; O172 4.72 5.66 14.99; C173 5.78 5.07 15.47; C174 5.63 3.63 15.82; C175 7.01 5.69 15.58; C176 7.26 7.05 15.31; C177 6.25 8.12 15.51; O178 8.43 7.44 14.96; H179 5.27 3.08 14.94; H180 6.55 3.19 16.20; H181 4.85 3.53 16.59; H182 7.87 5.06 15.74; H183 5.45 7.81 16.19; H184 6.75 9.02 15.87; H185 5.81 8.37 14.54"}, {"state": "Hacac", "formula": "C₅H₈O₂", "bonded_neighbours_Å": {"H1": "O8 1.03"}, "bader_charges_e": {"H1": 0.65, "O8": -1.2}}, {"state": "the surface without its Al atom and with 3 H in its place", "formula": "Al₅₅H₃O₈₄", "bonded_neighbours_Å": {"H140": "O130 0.96", "H141": "O126 0.97", "H142": "O118 0.96", "O130": "H140 0.96, Al111 1.80, Al102 1.89", "O118": "H142 0.96, Al107 1.80, Al104 1.89", "O126": "H141 0.97, Al112 1.79, Al105 1.86"}, "gap_eV": {"r²SCAN+rVV10": 5.38, "HSE06-D3(BJ)": 6.21}, "dipole_e_Å": 0.02, "positions_Å": "O118 10.51 3.57 12.57; O126 8.73 5.80 12.60; O130 7.70 3.14 12.57; H140 7.38 3.18 13.48; H141 8.92 4.85 12.69; H142 10.59 3.30 13.48"}, {"state": "Al(acac)₃", "formula": "AlC₁₅H₂₁O₆", "bonded_neighbours_Å": {"Al1": "O8 1.88, O2 1.88, O36 1.88, O16 1.88, O30 1.88, O22 1.88"}, "bader_charges_e": {"Al1": 2.62, "O2": -1.32, "O8": -1.32, "O16": -1.32, "O22": -1.32, "O30": -1.32, "O36": -1.32}, "homo_lumo_gap_eV": {"r²SCAN+rVV10": 3.59, "HSE06-D3(BJ)": 4.42}, "positions_Å": "Al1 10.84 9.76 11.18; O2 11.13 9.95 13.03; C3 12.07 9.47 13.73; C4 12.01 9.80 15.20; C5 13.12 8.70 13.23; C6 13.22 8.37 11.87; C7 14.37 7.53 11.39; O8 12.39 8.73 10.98; H9 12.02 10.88 15.32; H10 12.83 9.36 15.76; H11 11.06 9.44 15.60; H12 13.87 8.33 13.91; H13 13.98 6.63 10.92; H14 15.05 7.25 12.19; H15 14.91 8.08 10.62; O16 9.86 8.18 11.48; C17 8.62 8.04 11.68; C18 8.15 6.63 11.88; C19 7.70 9.10 11.73; C20 8.09 10.43 11.56; C21 7.06 11.53 11.63; O22 9.28 10.81 11.35; H23 8.40 6.05 10.99; H24 7.08 6.57 12.06; H25 8.69 6.19 12.71; H26 6.66 8.88 11.91; H27 7.09 12.09 10.70; H28 7.34 12.22 12.43; H29 6.06 11.15 11.80; O30 10.51 9.58 9.33; C31 10.87 10.33 8.38; C32 10.44 9.91 7.01; C33 11.63 11.50 8.55; C34 12.07 11.94 9.80; C35 12.88 13.19 9.92; O36 11.83 11.34 10.89; H37 9.35 9.84 6.99; H38 10.82 8.91 6.81; H39 10.77 10.59 6.24; H40 11.89 12.08 7.67; H41 12.35 13.90 10.56; H42 13.08 13.66 8.95; H43 13.83 12.96 10.41"}, {"state": "H₂O", "formula": "H₂O", "bonded_neighbours_Å": {"H1": "O2 0.96"}, "bader_charges_e": {"H1": 0.57, "O2": -1.14}}]}, "notes_on_the_results": {"doubts": ["In the surface with 3 acac on its Al atom and 3 H on its O atoms the ligands come within 2.3 Å of their periodic images, so its energy is that of a crowded layer."]}, "run_times": ["r²SCAN+rVV10 relaxation in our DFT code, with the learned potential PET-MAD choosing the steps, 14 runs (140 to 185 atoms): 36 to 199 s each on 16 vCPUs (AMD EPYC, AMD EPYC 9755, Intel Xeon).", "r²SCAN+rVV10 single point in our DFT code, with a search for lower electronic states, 14 runs (140 to 185 atoms): 47 to 211 s each on 16 vCPUs (AMD EPYC, AMD EPYC 9755, Intel Xeon).", "search for low forms with the learned potential PET-MAD and D3(BJ), 9 runs (142 to 185 atoms): 1,704 to 7,191 s each on 16 vCPUs (AMD EPYC, Intel Xeon).", "search for low forms with the learned potential PET-MAD and D3(BJ) (140 atoms): 2,277 s on 32 vCPUs (Intel Xeon).", "rev-vdW-DF2 single point in our DFT code, with a search for lower electronic states, 5 runs (140 to 185 atoms): 32 to 97 s each on 16 vCPUs (AMD EPYC, AMD EPYC 9755).", "RPBE single point in our DFT code, with a search for lower electronic states, 5 runs (140 to 185 atoms): 20 to 70 s each on 16 vCPUs (AMD EPYC, AMD EPYC 9755).", "HSE06-D3(BJ) single point in our DFT code, with a search for lower electronic states, 3 runs (140 to 142 atoms): 14 to 16 s each on one H200.", "ωB97M-V single point in our DFT code, with a search for lower electronic states, 2 runs (140 to 142 atoms): 20 to 26 s each on one H200.", "HSE06-D3(BJ) single point in our DFT code, with a search for lower electronic states, 2 runs (170 to 185 atoms): 15 to 20 s each on one H100.", "ωB97M-V single point in our DFT code, with a search for lower electronic states, 3 runs (142 to 185 atoms): 29 to 36 s each on one H100.", "search for a molecule's low forms with the learned potential OrbMol-v2, 3 runs (3 to 43 atoms): 8 to 1,112 s each on 8 vCPUs (AMD EPYC).", "r²SCAN+rVV10 relaxation of a molecule in our DFT code, with the learned potential OrbMol-v2 choosing the steps, 3 runs (3 to 43 atoms): 14 to 511 s each on 16 vCPUs (AMD EPYC).", "r²SCAN+rVV10 single point of a molecule in our DFT code, with a search for lower electronic states, 2 runs (3 to 15 atoms): 32 to 48 s each on 8 vCPUs (AMD EPYC).", "rev-vdW-DF2 single point of a molecule in our DFT code, with a search for lower electronic states, 2 runs (3 to 15 atoms): 18 to 30 s each on 8 vCPUs (AMD EPYC).", "RPBE single point of a molecule in our DFT code, with a search for lower electronic states, 2 runs (3 to 15 atoms): 11 to 18 s each on 8 vCPUs (AMD EPYC).", "HSE06-D3(BJ) single point of a molecule in our DFT code, with a search for lower electronic states (15 atoms): 13 s on one H200.", "ωB97M-V single point of a molecule in our DFT code, with a search for lower electronic states, 2 runs (15 to 43 atoms): 21 to 31 s each on one H200.", "r²SCAN+rVV10 single point of a molecule in our DFT code, with a search for lower electronic states (43 atoms): 74 s on 16 vCPUs (AMD EPYC).", "rev-vdW-DF2 single point of a molecule in our DFT code, with a search for lower electronic states (43 atoms): 47 s on 16 vCPUs (AMD EPYC).", "RPBE single point of a molecule in our DFT code, with a search for lower electronic states (43 atoms): 28 s on 16 vCPUs (AMD EPYC).", "HSE06-D3(BJ) single point of a molecule in our DFT code, with a search for lower electronic states (43 atoms): 22 s on one H100.", "HSE06-D3(BJ) single point of a molecule in our DFT code, with a search for lower electronic states (3 atoms): 20 s on 8 vCPUs (AMD EPYC).", "ωB97M-V single point of a molecule in our DFT code, with a search for lower electronic states (3 atoms): 66 s on 8 vCPUs (AMD EPYC).", "r²SCAN+rVV10 single point of the bulk crystal in our DFT code, with a search for lower electronic states (10 atoms): 4 s on 16 vCPUs (AMD EPYC).", "rev-vdW-DF2 single point of the bulk crystal in our DFT code, with a search for lower electronic states (10 atoms): 5 s on 16 vCPUs (AMD EPYC).", "RPBE single point of the bulk crystal in our DFT code, with a search for lower electronic states (10 atoms): 4 s on 16 vCPUs (AMD EPYC).", "HSE06-D3(BJ) single point of the bulk crystal in our DFT code, with a search for lower electronic states (10 atoms): 13 s on one H200.", "ωB97M-V single point of the bulk crystal in our DFT code, with a search for lower electronic states (10 atoms): 15 s on one H200."]}